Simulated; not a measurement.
{"formula": "BaCa4Au5", "space_group": "P4/mmm", "property": "optical response and colour of a metal", "method": {"name": "r²SCAN", "program": "dft", "known_error": "In our tests on 21 metals, its reflectance near 633 nm missed the measured one by 4 percentage points in the median, but by 19 to 28 in copper, TiN and AuAl₂, and in an earlier test by 38 in VN."}, "notes": ["The spectrum is that of independent particles, without local fields or spin–orbit coupling. The free electrons' damping isn't calculated, but taken as 0.1 eV. The transitions between bands are smeared by 0.1 eV, and their lifetimes, which would smooth peaks and dips, are left out.", "A reflectance is a flat surface's at normal incidence, and the colour is that of its mirror reflection in daylight. They and ε are means over polarisations. The film is free-standing and has that mean ε, and the sunlight is AM1.5G. The sphere is far smaller than the wavelength, and a value for a range is a mean over photon energy. The dip is the lowest clear local minimum from 390 to 750 nm, and its place is only rough.", "r²SCAN puts the filled d bands of Au too high, so any transitions from them begin too low, in a true metal by some tenths of an eV.", "The lowest plasmon is taken as the first energy at which ε₁ rises through zero with an ε₂ under 2, or under 5 if that zero is sharp. The strongest peak of energy loss can lie far higher. Over 8 eV ε₁ often grazes zero, so the plasmon can be many eV wide, and another zero could have counted. Its energy hasn't been tested against measurement."], "structure": {"cell": {"a": 3.696, "c": 18.242}, "sites": [["Ba", "1a", 0, 0, 0], ["Ca", "2g", 0, 0, 0.2119], ["Ca", "2g", 0, 0, 0.4042], ["Au", "1d", 0.5, 0.5, 0.5], ["Au", "2h", 0.5, 0.5, 0.1219], ["Au", "2h", 0.5, 0.5, 0.3072]], "relaxed_in": "r²SCAN", "starting_structure": "a calculated one from the Alexandria database"}, "values": {"unscreened_plasma_energy_of_free_electrons_eV": 5.11, "least_unscreened_plasma_energy_over_polarisations_eV": 4.39, "polarisation_of_plasmon_and_onset": "across c", "lowest_plasmon_eV": 10.44, "interband_onset_eV": null, "reflectance_percent": {"450 nm": 42, "550 nm": 32, "633 nm": 57, "650 nm": 62}, "permittivity_at_633_nm": {"ε1": -4.0, "ε2": 4.0}, "dip_in_reflectance": {"wavelength_nm": 550, "reflectance_percent": 32}, "interband_ε2": {"0.5 eV": 52, "0.75 eV": 24, "1 eV": 12, "1.25 eV": 7.4, "1.5 eV": 4.8, "2 eV": 3.7, "3 eV": 6.7, "5 eV": 5.7}, "plasmonic_quality_−ε1/ε2_at_633_nm": 1.0, "colour_CIELAB": {"L*": 68, "a*": 18, "b*": -4, "C*": 19}, "sunlight_absorbed_by_an_opaque_piece_percent": 34, "daylight_through_a_10_nm_film_percent": 58, "width_of_hyperbolic_range_eV": 0.0, "absorption_of_a_small_sphere_in_water_um2_per_um3": {"400 to 700 nm": 34, "700 to 1350 nm": 6.2}, "mean_interband_ε2_from_800_to_2500_nm": 17}, "ground_state": {"method": "r²SCAN", "program": "dft", "energy_above_hull_meV_per_atom": 48, "magnetic_order": "none"}, "notes_on_the_results": {"notes": ["The free electrons' plasma energy is 5.11 eV (5.4 across c and 4.4 along c). The plasmon is given for light polarised across c, where the crystal conducts best. That polarisation's ε₁ first rises through zero at 2.54 eV, but with an ε₂ of 6.0 that is too damped to count as a plasmon. The lowest zero that is sharp, or has little loss, is the plasmon at 10.44 eV. By axis, the lowest plasmons are: none under 8 eV (a zero at 2.54 eV is too damped) across c and 3.53 eV (a zero at 2.18 eV is too damped) along c.", "Up to 8 eV, the mean ε₂ of the transitions between bands has local peaks of 10 at 2.7 eV and 5.7 at 5.0 eV. For light polarised across c, the ε₂ of the transitions between bands is already over 1 at 0.3 eV, the lowest energy that is looked at, so no onset is given. A clear window, in which it stays under 1 just above the plasmon, is looked for only where the plasmon lies under 5 eV.", "Between 0.5 and 5 eV, a small sphere of it in water absorbs with its most prominent peak at 1.99 eV, where its cross-section for each volume is 53 μm² per μm³ and ε is −3.5 + 4.0i. By 5 eV that cross-section has risen further, to 65. The sphere's plasmon needs ε₁ near −3.5 and a small ε₂.", "From 2.70 eV to 3.15 eV, ε₁ is negative for one polarisation and positive for another, and that is the widest of several such stretches. But to count as hyperbolic it has to be larger in size than ε₂ in both, and no such range is 0.05 eV wide. Within that stretch it comes nearest at 2.92 eV, where ε is 0.55 + 6.8i across c and −9.8 + 10i along c."]}, "run_times": {"this_property": ["r²SCAN single point with independent-particle optics (10 atoms, 288 k-points, 172 bands, k·p interpolation between the k-points): 2.0 min on 4 vCPUs (AMD EPYC)."]}}